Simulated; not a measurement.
{"formula": "TiN", "space_group": "Fm-3m", "property": "the elastic constants, and the bulk, shear and Young's moduli", "method": {"name": "small strains, starting from the crystal as relaxed in PBE+D3", "program": "our DFT code", "run_in": "PBE+D3", "as_run": ["Our DFT code strained the relaxed crystal, in PBE+D3."], "in_general": "The cell is strained slightly along each independent direction, its atoms are relaxed, and the elastic constants are read from the stresses, in the ground state's own method and magnetic order. The moduli are Hill's means for a dense polycrystal at 0 K. They say how a perfect crystal gives at first, and nothing of when it yields or breaks. Our DFT code, VASP or ABINIT gives the forces and stresses, and our own scripts fit the constants to them. Outside our DFT code they also relax the atoms, and they correct VASP's stress for its cutoff."}, "notes": ["Our DFT code strained the relaxed crystal, in PBE+D3."], "structure": {"cell": {"a": 4.206}, "sites": [["Ti", "4a", 0, 0, 0], ["N", "4b", 0.5, 0.5, 0.5]], "relaxed_in": "PBE+D3", "starting_structure": "a measured one from the Crystallography Open Database"}, "values": {"bulk_modulus_in_GPa": 298, "shear_modulus_in_GPa": 202, "Young's_modulus_in_GPa": 494}, "notes_on_the_results": {"notes": ["Elastic constants in GPa (atoms relaxed under strains of about 2%): C₁₁ = 648, C₁₂ = 122, C₄₄ = 169.", "A polycrystal, by Hill's mean: bulk modulus 298 GPa, shear modulus 202 GPa, Young's modulus 494 GPa, Poisson's ratio 0.22."]}, "run_times": {"this_calculation": ["Our DFT code, PBE+D3 relaxation in a fixed cell for the elastic constants, 2 runs (2 atoms, 27×27×27 k-mesh, 1 step): 4 to 9 s each on 16 vCPUs (Intel Xeon)."]}}